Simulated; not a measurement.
{"formula": "La2RhIr3Sb4", "space_group": "P-4m2", "property": "electric field gradients and quadrupole couplings", "method": {"name": "r²SCAN", "program": "dft", "known_error": "These runs use the DFT code's usual PAW data, as the ground state did."}, "notes": ["The gradients are for atoms at rest. Vzz is the tensor's principal value of largest size. A coupling is the size of eQVzz/h, for the isotope's tabulated quadrupole moment Q (Stone, IAEA, INDC(NDS)-0833, 2021). A site's number counts its element's sites in the structure's order.", "Spin–orbit coupling is left out, which can move the gradients at and beside Ir and Sb. In our tests it moved some heavy elements' by next to nothing, and Bi's in Bi₂Se₃ by over half.", "The gradients are those of the magnetic state, whose order, uneven filling of the orbitals or slight distortion can give a site a gradient or an asymmetry that the structure's symmetry forbids. Where it makes a site's atoms differ, the largest is given. An NQR line leaves out the hyperfine field of that order, which would split it.", "The remaining notes are on the crystal's structure and ground state.", "The magnetic orders were compared without spin–orbit coupling, which is strong on Rh, and can change which is lowest."], "caution": "Some of these results are doubtful; see the notes after them.", "values": {"sites": {"La": {"Vzz_1e21_V_per_m2": 2.08, "asymmetry": 0.68, "isotope": "139La", "quadrupole_coupling_size_MHz": 10.4, "highest_NQR_line_MHz": 2.11}, "Rh": {"Vzz_1e21_V_per_m2": -5.4, "asymmetry": 0.0}, "Ir1": {"Vzz_1e21_V_per_m2": -14.9, "asymmetry": 0.0, "Vzz_axis": "along c", "isotope": "191Ir", "quadrupole_coupling_size_MHz": 295, "highest_NQR_line_MHz": 147}, "Ir2": {"Vzz_1e21_V_per_m2": -4.84, "asymmetry": 0.03, "Vzz_axis": "along c (towards a neighbouring Sb)", "isotope": "191Ir", "quadrupole_coupling_size_MHz": 95.5, "highest_NQR_line_MHz": 47.8}, "Sb1": {"Vzz_1e21_V_per_m2": -11.2, "asymmetry": 0.0, "isotope": "121Sb", "quadrupole_coupling_size_MHz": 147, "highest_NQR_line_MHz": 44.1}, "Sb2": {"Vzz_1e21_V_per_m2": -10.7, "asymmetry": 0.0, "isotope": "121Sb", "quadrupole_coupling_size_MHz": 141, "highest_NQR_line_MHz": 42.3}, "Sb3": {"Vzz_1e21_V_per_m2": -2.86, "asymmetry": 0.06, "isotope": "121Sb", "quadrupole_coupling_size_MHz": 37.5, "highest_NQR_line_MHz": 11.3}}}, "structure": {"cell": {"a": 4.585, "c": 10.428}, "sites": [["La", "2g", 0, 0.5, 0.2478], ["Rh", "1a", 0, 0, 0], ["Ir", "1b", 0.5, 0.5, 0], ["Ir", "2g", 0, 0.5, 0.6202], ["Sb", "1c", 0.5, 0.5, 0.5], ["Sb", "1d", 0, 0, 0.5], ["Sb", "2g", 0, 0.5, 0.8695]], "relaxed_in": "r²SCAN", "starting_structure": "a calculated one from the Alexandria database"}, "ground_state": {"method": "r²SCAN", "program": "dft", "energy_above_hull_meV_per_atom": 6, "magnetic_order": "antiferromagnetic", "kind_of_order_is_decided_in_this_method": false}, "notes_on_the_results": {"notes": ["At Ir2, a coarser mesh of k-points changes the gradient by 8%.", "By Löwdin's projections in the DFT code, Ir1's d orbitals hold 8.21 electrons, and dxy + dx²−y² − (dxz + dyz)/2 − dz² is −0.15, with z along the axis of Vzz; Ir2's d orbitals hold 8.24 electrons, and dxy + dx²−y² − (dxz + dyz)/2 − dz² is −0.12, with z along the axis of Vzz. These counts move charge from anions to cations, so they compare only between sites with like neighbours, and to about 0.03 electron. A positive imbalance makes Vzz more positive, but uneven p orbitals, which aren't counted, often outweigh it.", "The gradient at Ir1 and Ir2 is less sure than the known error says.", "At La, Rh, Sb1, Sb2 and Sb3, a coarser mesh of k-points may change the gradient by up to a quarter, or by 0.04 × 10²¹ V/m² where it is small.", "The remaining notes are on the crystal's structure and ground state.", "The magnetic order is undecided, since the lowest states are too close to rank with confidence. DFT often gives a metal weak moments that the real one lacks, so this one's may not be real."]}, "run_times": {"this_property": ["r²SCAN single point with electric field gradients (20 atoms, 484 k-points, spin-polarised): 2.6 min on 16 vCPUs (Intel Xeon).", "r²SCAN single point with electric field gradients on a coarser k-mesh as a check (20 atoms, 256 k-points, spin-polarised): 92 s on 16 vCPUs (Intel Xeon).", "r²SCAN single point (20 atoms, 256 k-points, spin-polarised): 99 s on 16 vCPUs (AMD EPYC).", "Together these used 92 vCPU-minutes."]}}